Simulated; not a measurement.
{"step": "CH3OH* → CH3O* + H*", "covered_by": "hfac*, 2 in the cell, or 1.3 a nm²", "abbreviations": {"hfac": "hexafluoroacetylacetonate, C5HO2F6"}, "face": "Ru(0001)", "about": "Part of a network of reactions for the thermal atomic layer deposition of Ru on itself. The slab was cut from the crystal at rev-vdW-DF2's lattice (a = 2.711, c = 4.276 Å), and is 6.4 Å thick, with its lowest 50% of atoms held. In rev-vdW-DF2's tests of this slab with Cl, CO and an adatom, a finer k-mesh than the energies' moved an energy of adsorption by up to 0.01 eV (0.5%), a wider cell (where the site was the same) by 0.01 eV (0.6%), and more held layers by 0.07 eV (3.3%), where the percentages are of those energies' mean size.", "method": "Plane-wave PAW DFT in our DFT code. rev-vdW-DF2 made the structures and vibrations, from starts that learned potentials proposed, and r²SCAN+rVV10, optB88-vdW and RPBE are single points on those structures. optB88-vdW is close kin to rev-vdW-DF2, so their agreement shows little. RPBE has no dispersion, so it binds large fragments too weakly, to the slab and to each other. A star marks what is adsorbed. Energies are electronic, with no zero-point energy unless they say so. PET-MAD ran with D3 dispersion. The slab is Ru100, with its lowest 50 atoms held, in a cell of 1.59 nm² by 25 Å, with a dipole correction. Its k-mesh is 2×2 shifted for structures and 3×3 shifted for energies, which are extrapolated from a Gaussian smearing of 0.2 eV. Each energy had a search for lower electronic states. rev-vdW-DF2's also tested for a magnet, and the other methods have spin only where it found one. In a bond or a structure the slab's atoms are marked (s) and the layer's (l), and z is from the slab's highest atom under the layer alone. Atoms count as bonded within 1.22 times the sum of their covalent radii plus 0.1 Å, and hollows of different stacking aren't told apart. Wavenumbers are with the slab held still, so by the reduced mass the stretch of a bond to one of its atoms is too low, by up to about half where that atom is much the lighter. The layer is held still too, so the stretch of a heavy atom's bond to one of its light atoms can be several times too low. The layer's copies are spectators, and whatever the equation names is added to them. Every structure has that same count, which stay whole on the slab but are arranged anew, and its energy is taken against the layer alone, as its own search arranged it, which needn't be the lowest way. What is added can squeeze the spectators into the rest of a small cell, which can cost more than on a wide face at this coverage. Only a metal atom that is added, bare or in a complex, may bond to spectators, and not if one of its ligands is their like. Any other bond to one counts as another species, and so as another step. Whether such a layer would form, or last at a process's temperature, isn't tested here. Each reactant and product is at its lowest found, in a cell of its own with the whole layer.", "the_layer_alone_in_rev-vdW-DF2": {"copies_by_their_bonds": {"C to 1 Ru (×2); C to 2 Ru; O to 2 Ru (×2)": 2}}, "search": "The learned potential PET-MAD began 18 scans and 40 guesses with the bonds half made, tried tops in 64 further arrangements of the spectators, and refined the lowest. DFT tried 3 of its lowest paths, and a lower one may exist. Moves between sites, of the spectators too, are taken to be faster than the step.", "known_errors": ["Against 15 barriers of small molecules on Ru, Rh, Ir and NiAl, derived from measurements (three are those of functionals that match molecular beams, one of them RPBE), the mean absolute error was 0.41 eV (46% of the mean size) in rev-vdW-DF2, 0.50 (55%) in r²SCAN+rVV10, 0.35 (39%) in optB88-vdW and 0.16 (18%) in RPBE. On average rev-vdW-DF2 put the 7 from the gas 0.56 eV (77%) too low, the 5 splittings on the surface 0.29 eV (31%) too low and the 3 recombinations 0.28 eV (22%) too high. In rev-vdW-DF2, 29 differences between them of over 0.2 eV (0.87 on average) were 58% off, and 86% had the right sign. So rev-vdW-DF2 missed our pass mark (0.2 eV and 25%, with differences under 50% off and 85% right in sign). RPBE met it. Trends between faces are barely tested. No measured case had a halogen, a precursor or a large ligand, or was on Mo or a silicide.", "That check is of clean faces. Among spectators only two values were checked, water's binding among O on Ru and CO's barrier to burning among O on Rh (with 0.44 of a layer, against the measured 0.5), and the mean absolute error was 0.18 eV (20% of the mean size) in rev-vdW-DF2, 0.33 (37%) in r²SCAN+rVV10, 0.18 (21%) in optB88-vdW and 0.27 (30%) in RPBE. These are too few for a pass.", "A lower arrangement may exist. A fragment that is no step's reactant has seldom had such a start.", "Of 161 random states and tops on covered faces, a search twice as long from another seed found one lower by over 0.1 eV for 29 (18%), by 1.12 eV at most, and only a higher one for 25. It found one for 1 of the 2 that had none.", "In 14 random cases with no spin in the narrower cells, VASP's r²SCAN+rVV10 gave the saddles' heights over their two ends within 0.008 eV of this program's on average (1.0% of their mean size), and 0.04 eV at worst."], "outcome": "The top is a saddle that was converged on DFT's forces, with a negative curvature along its mode. DFT relaxations from its two sides gave the structures before and after it. Those could stop at 0.05 eV/Å, so either may be a shelf and no true minimum.", "top_above_the_reactants_eV": {"covered": {"rev-vdW-DF2": 1.16, "r²SCAN+rVV10": 1.28, "optB88-vdW": 1.17, "RPBE": 1.05, "range": "0.23 eV, 20% of their mean size (0.12 eV without RPBE)"}, "clean": {"rev-vdW-DF2": 0.74, "r²SCAN+rVV10": 0.8, "optB88-vdW": 0.78, "RPBE": 0.84}}, "top_above_the_free_molecule_eV": {"covered": {"rev-vdW-DF2": -0.03, "r²SCAN+rVV10": -0.06, "optB88-vdW": -0.07, "RPBE": 0.72, "range": "0.79 eV, 359% of their mean size (0.04 eV without RPBE)", "signs": "differ, but only by RPBE's"}, "clean": {"rev-vdW-DF2": -0.02, "r²SCAN+rVV10": -0.11, "optB88-vdW": 0.0, "RPBE": 0.72}}, "top_above_the_products_eV": {"covered": {"rev-vdW-DF2": 1.62, "r²SCAN+rVV10": 1.76, "optB88-vdW": 1.58, "RPBE": 1.45, "range": "0.31 eV, 19% of their mean size (0.18 eV without RPBE)"}, "clean": {"rev-vdW-DF2": 1.43, "r²SCAN+rVV10": 1.57, "optB88-vdW": 1.43, "RPBE": 1.3}}, "reaction_energy_eV": {"covered": {"rev-vdW-DF2": -0.46, "r²SCAN+rVV10": -0.48, "optB88-vdW": -0.41, "RPBE": -0.4, "range": "0.08 eV, 18% of their mean size (0.07 eV without RPBE)", "signs": "agree"}, "clean": {"rev-vdW-DF2": -0.69, "r²SCAN+rVV10": -0.77, "optB88-vdW": -0.65, "RPBE": -0.46}}, "rise_of_the_top_from_the_clean_face_eV": {"rev-vdW-DF2": -0.01, "r²SCAN+rVV10": 0.05, "optB88-vdW": -0.07, "RPBE": 0.0, "range": "0.12 eV, of values near zero (0.12 eV without RPBE)", "signs": "differ"}, "rates": {"about": "By transition-state theory, at kT/h over the highest in free energy of the top and the two sides, with no tunnelling, diffusion or count of equivalent paths. Where two fragments meet, a constant is per site, and is to be multiplied by both coverages. The adsorbate's atoms vibrate harmonically on a rigid slab, with imaginary modes and those under 50 cm⁻¹ raised to that, which understates the entropy of what is loosely bound. They leave out the layer's own vibrations and the entropy of its arrangements.", "°C": [200, 300, 400], "forward": {"rev-vdW-DF2_zero_point_change_to_the_top_eV": -0.24, "rev-vdW-DF2_prefactor_over_the_top_at_300_°C_per_s": "2.4e+13", "log10_rate_constant_per_s": {"rev-vdW-DF2": [3.5, 5.3, 6.6], "r²SCAN+rVV10": [2.2, 4.3, 5.7], "optB88-vdW": [3.4, 5.3, 6.6], "RPBE": [4.7, 6.3, 7.5], "range": [2.5, 2.0, 1.8], "range_without_RPBE": [1.3, 1.0, 0.9]}}, "backward": {"rev-vdW-DF2_zero_point_change_to_the_top_eV": -0.09, "rev-vdW-DF2_prefactor_over_the_top_at_300_°C_per_s": "3.9e+13", "log10_rate_constant_per_s": {"rev-vdW-DF2": [-2.8, 0.1, 2.2], "r²SCAN+rVV10": [-4.3, -1.1, 1.1], "optB88-vdW": [-2.4, 0.5, 2.5], "RPBE": [-1.0, 1.6, 3.5], "range": [3.3, 2.7, 2.4], "range_without_RPBE": [1.9, 1.6, 1.4]}}, "from_the_gas": {"about": "Of an ideal gas that is trapped at every collision, and then either leaves or takes this step, on 15 sites a nm². It assumes a free way to where the path begins, which may be a ready hole in the layer, so the real chance may be orders of magnitude lower.", "collisions_per_site_and_s_at_10_Pa": [14000.0, 13000.0, 12000.0], "log10_chance_per_collision_if_the_way_in_is_free": {"rev-vdW-DF2": [-1.4, -1.6, -1.7], "r²SCAN+rVV10": [-1.1, -1.3, -1.5], "optB88-vdW": [-1.0, -1.3, -1.4], "RPBE": [-9.4, -8.2, -7.4], "range": [8.4, 6.9, 6.0], "range_without_RPBE": [0.4, 0.3, 0.3]}}}, "in_rev-vdW-DF2": {"apart": {"CH3OH*": "O to 1 Ru", "CH3O*": "O to 3 Ru", "H*": "H to 3 Ru"}, "along_the_path": {"before": {"eV_against_the_top_on_the_structures_mesh": -0.84, "parting_O5–H6_Å": 0.98, "bonded": "O to 1 Ru"}, "top": {"eV_against_the_top_on_the_structures_mesh": 0.0, "parting_O5–H6_Å": 1.43, "bonded": "O to 1 Ru; H to 2 Ru"}, "after": {"eV_against_the_top_on_the_structures_mesh": -1.37, "parting_O5–H6_Å": 2.83, "bonded": "O to 3 Ru; H to 3 Ru"}}, "at_the_top": {"bonds_to_the_slab_Å": {"O5–Ru(s)": [2.09], "H6–Ru(s)": [1.94, 2.02]}, "own_bonds_Å": {"C1–H2": 1.1, "C1–H3": 1.1, "C1–H4": 1.1, "C1–O5": 1.44}, "bader_charge_e": -0.3, "bader_charges_e": {"C1": 0.45, "H2": 0.03, "H3": 0.06, "H4": 0.02, "O5": -0.95, "H6": 0.1}, "work_function_eV": {"the_layer_alone": 5.59, "with_it": 5.49}, "wavenumbers_cm-1": "1169i 58 89 121 159 210 371 592 912 957 1111 1116 1397 1421 1432 2927 2999 3017", "to_the_nearest_spectators_Å": ["H3–O(l) 2.37", "H4–F(l) 2.52"], "structure_Å": "C1 0.00 0.00 3.02; H2 -0.51 -0.41 3.91; H3 0.08 1.09 3.12; H4 1.01 -0.43 2.95; O5 -0.78 -0.33 1.87; H6 -0.35 -1.52 1.21; Ru(s) -0.41 0.26 -0.10; Ru(s) -1.76 -2.09 -0.11; Ru(s) 0.96 -2.09 -0.09; O(l) -0.46 2.87 1.63; F(l) 3.45 0.19 3.09"}}, "notes": ["Some of the clean face's values are from a cell of another width."], "doubts": ["The barrier to getting through the layer from the gas has no estimate here, and may be what limits this step."], "run_times": ["a search for a fragment's layers with the learned potential PET-MAD (212 atoms): 6,185 s on 16 vCPUs (AMD EPYC).", "anneals by molecular dynamics, and relaxations with a learned potential, and not DFT (128 atoms): 89 s on one shared H100.", "relaxations with a learned potential, and not DFT (128 atoms): 2 s on one shared H100.", "rev-vdW-DF2 relaxation of a slab in our DFT code, 4 runs (128 atoms): 179 to 399 s each on 16 vCPUs (AMD EPYC, Intel Xeon).", "a run of our DFT code that needed more memory (128 atoms): 363 s on 16 vCPUs (AMD EPYC).", "rev-vdW-DF2 single point on a slab in our DFT code, with a search for lower electronic states (128 atoms): 447 s on 32 vCPUs (AMD EPYC).", "a search for a fragment's poses with the learned potential PET-MAD (106 atoms): 218 s on 16 vCPUs (AMD EPYC).", "a search for a step's saddles with the learned potential PET-MAD, 2 runs (106 to 134 atoms): 910 to 2,634 s each on 16 vCPUs (AMD EPYC, Intel Xeon).", "a search for a fragment's poses among spectators with the learned potential PET-MAD (134 atoms): 1,122 s on 16 vCPUs (Intel Xeon).", "rev-vdW-DF2 search for a saddle and its ends in our DFT code, with the learned potential PET-MAD choosing the steps (134 atoms): 7,973 s on 16 vCPUs (Intel Xeon).", "rev-vdW-DF2 single point on a slab in our DFT code, with a search for lower electronic states, 3 runs (128 to 134 atoms): 69 to 1,538 s each on 16 vCPUs (AMD EPYC, Intel Xeon).", "r²SCAN+rVV10 single point on a slab in our DFT code, with a search for lower electronic states, 2 runs (128 to 134 atoms): 574 to 720 s each on 16 vCPUs (Intel Xeon).", "optB88-vdW single point on a slab in our DFT code, with a search for lower electronic states, 2 runs (128 to 134 atoms): 125 to 141 s each on 16 vCPUs (AMD EPYC).", "RPBE single point on a slab in our DFT code, with a search for lower electronic states, 2 runs (128 to 134 atoms): 119 to 233 s each on 16 vCPUs (AMD EPYC, Intel Xeon).", "rev-vdW-DF2 force constants of an adsorbate by finite differences in our DFT code (134 atoms): 2,016 s on 16 vCPUs (Intel Xeon)."]}